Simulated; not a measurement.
{"formula": "SrSnV2O8", "space_group": "C2/c", "property": "electronic permittivity and Born charges", "method": {"name": "HSE06 perturbation theory, with the ions held, on the structure from r²SCAN", "program": "dft", "known_error": "In our tests of HSE06 on 19 crystals without moments, the electronic permittivity was typically 2% from the measured one, and at worst 35% too low."}, "notes": ["The indices and the reflectance, at normal incidence, hold well below the gap and above the vibrations, and the polarisability is by Clausius and Mossotti's relation. A single permittivity is a mean over directions, and the single index and the reflectance follow from the mean electronic permittivity. The principal indices are listed lowest first, and the birefringence is their spread.", "Tensors have x along a and y in the plane of a and b, and a Born tensor is that of the atom at its site's listed position, with a row for each direction of the field. An element's sites are numbered in the structure's order.", "The structure's stability wasn't tested in HSE06.", "The values leave out spin–orbit coupling.", "The remaining notes are on the crystal's structure and ground state.", "In our tests on thirteen oxides of pentavalent V, the gap in r²SCAN was from 13% narrower than the measured one to 30% wider, and more often wider."], "structure": {"cell": {"a": 16.718, "b": 5.669, "c": 8.583, "beta": 118.91}, "sites": [["Sr", "4e", 0, 0.6724, 0.25], ["Sn", "4c", 0.25, 0.25, 0], ["V", "8f", 0.1404, 0.2327, 0.2611], ["O", "8f", 0.0396, 0.2804, 0.087], ["O", "8f", 0.1375, 0.0408, 0.8557], ["O", "8f", 0.1589, 0.4722, 0.4033], ["O", "8f", 0.2254, 0.2254, 0.2083]], "relaxed_in": "r²SCAN", "starting_structure": "a guess, made by putting other elements into another crystal's structure, and relaxing or resizing it with learned potentials"}, "values": {"electronic_permittivity": 3.34, "refractive_index": 1.83, "principal_refractive_indices": [1.8, 1.811, 1.868], "birefringence": 0.069, "reflectance_below_the_gap": 0.086, "electronic_polarisability_Å3_per_formula_unit": 18.6, "electronic_permittivity_tensor": [[3.28, 0, 0], [0, 3.49, 0], [0, 0, 3.24]], "born_charges_e": [{"site": "Sr", "mean": 2.67, "tensor": [[2.94, 0, 0.57], [0, 2.61, 0], [-0.13, 0, 2.47]]}, {"site": "Sn", "mean": 4.95, "tensor": [[4.23, 0.12, -1.6], [0.12, 5.59, 0.47], [0.75, -0.43, 5.02]]}, {"site": "V", "mean": 3.81, "tensor": [[3.75, -0.11, 0.36], [-0.04, 4.21, 0.06], [-0.41, -0.16, 3.47]]}, {"site": "O1", "mean": -1.57, "tensor": [[-1.63, 0.4, -1.15], [0.26, -0.86, 0.24], [-0.74, 0.33, -2.23]]}, {"site": "O2", "mean": -2.1, "tensor": [[-1.28, 0.32, 0.07], [0.31, -3.42, -1.15], [-0.12, -1.13, -1.61]]}, {"site": "O3", "mean": -2.08, "tensor": [[-1.24, 0.11, 0.01], [0.09, -3.09, -1.27], [-0.2, -1.38, -1.9]]}, {"site": "O4", "mean": -1.87, "tensor": [[-3.19, -0.01, 1.23], [0.07, -0.93, -0.09], [1.16, 0.06, -1.49]]}]}, "ground_state": {"method": "r²SCAN", "program": "dft", "energy_above_hull_meV_per_atom": 0, "magnetic_order": "none"}, "run_times": {"this_property": ["HSE06 single point (24 atoms, 9 k-points): 14 s on 16 vCPUs (Intel Xeon).", "HSE06 DFPT permittivity and Born charges with their ground state (24 atoms, 9 k-points, further k-points of its own for the field's response): 1.8 min on 16 vCPUs (Intel Xeon).", "Together these used 33 vCPU-minutes."]}}